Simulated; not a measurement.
{"property": "core-level binding energies and their shifts (XPS)", "surface": "bare Rh(111)", "species": "TiCl4 (titanium tetrachloride), adsorbed whole. Its Ti is bonded to 1 Rh of the surface; 2 of its Cl are each bonded to 1 Rh of the surface; 2 of its Cl are each bonded to 2 Rh of the surface.", "structure_from": "r²SCAN+rVV10 in our DFT code relaxed it, after a search with a learned potential. It's the lowest structure found in which the adsorbate stays whole, and its reactions, which may lead lower, weren't searched for. In that functional it lies at -3.01 eV from the clean slab and the free adsorbate.", "series": ["Core levels after adsorption of compounds of Ti on bare Rh(111), changing the ligands", "Core levels after adsorption of the compounds MCl4 on bare Rh(111), changing the central atom M", "Core levels after adsorption of TiCl4 on the close-packed faces of bare metals, changing the metal"], "slab": "The slab was cut from the bulk crystal, with 4 atomic layers. The lowest 2 are held at the bulk's places. Here its cell has 64 Rh, Ti and 4 Cl in all, on 0.99 nm², which makes 1.01 of the added species per nm².", "definition": "A binding energy is the energy that takes one electron out of that atom's core shell, with the other electrons relaxed and the nuclei held, as in the main line of an X-ray photoelectron spectrum (XPS). It counts from the Fermi level. For a shift from a gas, the clean face's work function is added. A shift is this line less the other, so that a positive one is a higher binding energy. Its initial-state part is the change in the depth of the shell's Kohn–Sham level without a hole, and its final-state part is the rest, which is negative where the hole is better screened. Satellites, multiplets and vibrations are left out.", "method": "Plane-wave PAW DFT in VASP 6.6.1, in r²SCAN, RPBE and PBEsol, all on that one structure, with a cutoff of 450 eV, real-space projectors, Gaussian smearing of 0.15 eV, a Γ-centred 3×3 mesh, and the Coulomb kernel cut off across the vacuum. The PAW files are Rh, Ti_sv and Cl_GW. Each energy is the difference of two self-consistent total energies, with and without the hole (ΔSCF). The hole is spherical and has no spin, and the rest of the core is frozen. The runs have no spin. The electron goes to the Fermi level. Our own classical correction, for a charge and its mirror image with the calculated dipole, takes out the repulsion of the hole's periodic images. Charges are Bader's, from critic2, and count the hole's own. They're only a rough guide to a shift, since a hole makes its atom's basin swell, and the border between two atoms of one element moves easily. So a species' gain of Bader electrons overstates what the hole draws from the slab, most of all where its atom is bonded to the surface. A bond here is a distance within about 0.4 Å of the sum of two covalent radii.", "scale": "The calculation gives only differences, so each functional is made to match one measured line of each element, which no shift depends on: Ti 2p3/2 at 453.8 eV from the Fermi level in titanium (as given by the X-Ray Data Booklet); Cl 2p3/2 at 207.39 eV in HCl gas (as given by Beach, 1985); Rh 3d5/2 at 307.2 eV from the Fermi level in rhodium (as given by the X-Ray Data Booklet).", "known_errors": "Our lab check was on faces of metals, clean and with atoms or small molecules. r²SCAN missed 19 measured shifts of the substrate's own top atoms by 0.07 eV on average, or 20% of their mean size (RPBE by 0.06 eV and PBEsol by 0.06 eV), and by 0.1 at most, and had the right sign in 15 of the 15 of 0.2 eV or more. It missed 34 binding energies by 0.20 eV on average, or 0.05% (RPBE by 0.26 eV and PBEsol by 0.27 eV), and by 0.7 at most. In a change of those from one species or surface to another it missed by 0.29 eV, or 23% of the changes' mean size. That met our own marks. It had no case like this one, with such a species on this sort of substrate, so these values' errors may be larger. A transition metal's own line in a compound is less sure: r²SCAN missed 6 measured shifts of Ti, Cr, Fe and Co between gases by 0.45 eV on average, or 18% (HSE06 by 0.30 eV). The scale of Ti is set in a metallic crystal, and carries over to other materials less well. On such scales r²SCAN's binding energies of gases were off from measurements by -0.1 to +0.1 eV for Sn, -1.2 to -0.3 eV for Ti, -1.1 to -0.3 eV for Cr, +0.3 to +0.4 eV for Fe and +0.2 to +0.9 eV for Co (at most 0.3%), and no other element was tested. A distance between such a line and another element's has that error too, and shifts between like compounds should be surer. On the molecules by which we chose the PAW files, r²SCAN's shifts differed on average from those of all-electron PySCF, whose whole core relaxes, by 0.09 eV for Ti (3%; 3 molecules; 0.10 eV in the final-state part alone) and 0.09 eV for Cl (3%; 7 molecules; 0.03 eV in the final-state part alone). No all-electron calculation has tested the frozen core of Rh. In tests on Al, Cu or Ru, a line moved by 0.02 eV on average and 0.07 at most with the holes twice as far apart, at the same coverage (6 holes, in PBEsol); by 0.01 eV on average and 0.02 at most with a finer k-mesh (6 holes, in PBEsol); by 0.04 eV on average and 0.14 at most with a cutoff of 600 eV and exact projectors (6 holes, in r²SCAN). At the top of a tall species the holes' distance moved one by 0.11 eV. No thicker slab of a metal was tested. No shift of a surface species from a free molecule was checked against measurements, and such a one also has the error of the face's vacuum level. The lines are for this coverage, and include the field of the species in the other cells. In three PBEsol tests outside metals, a quarter of the coverage moved a line by 0.14 to 0.37 eV, or 14 to 27% of the species' change to the vacuum level. A line also depends on its structure: bonds 0.02 Å shorter moved one molecule's Hf 4f by 0.22 eV.", "substrate": {"about": "Its own lines are of a hole in a supercell of 64 atoms of the bulk crystal, at the slab's calculated lattice. The scales' crystals have lattices of their own, so even a pure metal's line can differ a little from the one that sets its scale.", "binding_energy_eV": {"Rh 3d5/2": {"r²SCAN": 307.22, "RPBE": 307.22, "PBEsol": 307.22}}, "clean_face's_work_function_eV": {"r²SCAN": 5.14, "RPBE": 4.97, "PBEsol": 5.29}, "work_function_with_the_species_in_r²SCAN_eV": 4.94}, "lines": [{"line": "Ti 2p3/2", "atom": "Ti1", "which_is": "Ti in TiCl4, bonded to 4 Cl, and to Rh of the surface", "atoms_like_it_with_itself": 1, "bond_lengths_ang": {"Cl": [2.39, 2.39, 2.45, 2.46], "surface Rh": [2.12]}, "height_over_the_clean_face's_outermost_heavy_atom_ang": 2.1, "doubt": "So cases with and without spin compare poorly.", "binding_energy_eV": {"RPBE": 454.83, "PBEsol": 454.79}, "shifts": [{"from": "free TiCl4's Ti bonded to 4 Cl", "eV": {"RPBE": -4.8, "PBEsol": -4.47}, "initial-state_part_in_r²SCAN_eV": -1.36, "final-state_part_in_r²SCAN_eV": -3.55}], "in_r²SCAN": {"bader_charge_without_and_with_the_hole_e": [1.7, 1.36], "species'_gain_of_bader_electrons_with_the_hole": 1.19, "correction_for_the_hole's_images_already_included_eV": 0.0}}, {"line": "Cl 2p3/2", "atom": "Cl2", "which_is": "Cl in TiCl4, bonded to Ti, and to 2 Rh of the surface", "atoms_like_it_with_itself": 2, "bond_lengths_ang": {"Ti": [2.46], "surface Rh": [2.52, 2.56]}, "height_over_the_clean_face's_outermost_heavy_atom_ang": 2.2, "binding_energy_eV": {"r²SCAN": 198.7, "RPBE": 198.73, "PBEsol": 198.76}, "shifts": [{"from": "free TiCl4's Cl bonded to Ti", "eV": {"r²SCAN": -2.19, "RPBE": -2.22, "PBEsol": -1.98}, "initial-state_part_in_r²SCAN_eV": 0.5, "final-state_part_in_r²SCAN_eV": -2.69}], "in_r²SCAN": {"bader_charge_without_and_with_the_hole_e": [-0.54, -0.05], "species'_gain_of_bader_electrons_with_the_hole": 0.62, "correction_for_the_hole's_images_already_included_eV": -0.01}}, {"line": "Cl 2p3/2", "atom": "Cl3", "which_is": "Cl in TiCl4, bonded to Ti, and to Rh of the surface", "atoms_like_it_with_itself": 2, "bond_lengths_ang": {"Ti": [2.39], "surface Rh": [2.46]}, "height_over_the_clean_face's_outermost_heavy_atom_ang": 2.5, "binding_energy_eV": {"r²SCAN": 198.38, "RPBE": 198.4, "PBEsol": 198.41}, "shifts": [{"from": "free TiCl4's Cl bonded to Ti", "eV": {"r²SCAN": -2.51, "RPBE": -2.55, "PBEsol": -2.34}, "initial-state_part_in_r²SCAN_eV": -0.09, "final-state_part_in_r²SCAN_eV": -2.42}], "in_r²SCAN": {"bader_charge_without_and_with_the_hole_e": [-0.56, -0.02], "species'_gain_of_bader_electrons_with_the_hole": 0.62, "correction_for_the_hole's_images_already_included_eV": -0.02}}, {"line": "Rh 3d5/2", "atom": "Rh4", "which_is": "surface Rh bonded to 9 Rh, and to Cl of the species", "atoms_like_it_with_itself": 6, "bond_lengths_ang": {"Rh": "2.63 to 2.73", "species Cl": [2.56]}, "height_over_the_clean_face's_outermost_heavy_atom_ang": 0.0, "binding_energy_eV": {"r²SCAN": 306.81, "RPBE": 306.81, "PBEsol": 306.82}, "shifts": [{"from": "the substrate's own line", "eV": {"r²SCAN": -0.41, "RPBE": -0.41, "PBEsol": -0.4}, "initial-state_part_in_r²SCAN_eV": -0.47, "final-state_part_in_r²SCAN_eV": 0.06}], "in_r²SCAN": {"bader_charge_without_and_with_the_hole_e": [0.06, -0.06], "range_of_the_like_atoms'_initial-state_shifts_from_this_one_eV": [-0.01, 0.12], "correction_for_the_hole's_images_already_included_eV": 0.0}}, {"line": "Rh 3d5/2", "atom": "Rh5", "which_is": "surface Rh bonded to 9 Rh, and to Ti of the species", "atoms_like_it_with_itself": 1, "bond_lengths_ang": {"Rh": "2.65 to 2.73", "species Ti": [2.12]}, "height_over_the_clean_face's_outermost_heavy_atom_ang": 0.0, "binding_energy_eV": {"r²SCAN": 307.42, "RPBE": 307.37, "PBEsol": 307.32}, "shifts": [{"from": "the substrate's own line", "eV": {"r²SCAN": 0.2, "RPBE": 0.15, "PBEsol": 0.1}, "initial-state_part_in_r²SCAN_eV": -0.31, "final-state_part_in_r²SCAN_eV": 0.51}], "in_r²SCAN": {"bader_charge_without_and_with_the_hole_e": [-0.28, -0.35], "correction_for_the_hole's_images_already_included_eV": 0.0}}], "agreement_of_the_functionals": {"shifts_whose_sign_they_agree_on": 5, "shifts_whose_sign_they_disagree_on": 0, "their_mean_span": "0.20 eV, or 10% of the shifts' mean size"}, "clean_face's_top_atoms'_binding_energies_in_r²SCAN_eV": ["Rh bonded to 9 Rh, 0.0 Å deep: 306.79", "Rh bonded to 12 Rh, 2.2 Å deep: 307.41"], "structure": {"about": "In Å, with z along the outward normal. The atoms with lines are numbered, and the rest of the species and the slab's nearest atoms follow.", "cell_ang": [[10.714, 0.0, 0.0], [-5.357, 9.279, 0.0], [0.0, 0.0, 20.0]], "atoms": ["Ti1 0.00 0.00 0.00", "Cl2 -2.12 -1.23 0.09", "Cl3 1.15 -2.05 0.42", "Rh4 -2.79 -0.02 -2.07", "Rh5 -0.06 -0.01 -2.12", "Cl -1.21 2.02 0.42", "Cl 2.11 1.23 0.10", "Rh 1.31 -2.37 -2.01", "Rh -1.42 2.34 -2.01", "Rh -1.44 -2.37 -2.05", "Rh 2.65 -0.02 -2.07", "Rh 1.29 2.33 -2.07", "Rh -4.05 0.75 -4.24", "Rh -5.42 -0.01 -2.12", "Rh -1.40 0.76 -4.27", "Rh -0.05 -1.57 -4.27", "Rh 1.29 0.76 -4.28", "Rh -4.09 2.31 -2.11", "Rh -2.73 -1.56 -4.26", "Rh -4.11 -2.35 -2.12", "Rh -6.71 2.33 -2.13"]}, "run_times": ["the ground state of a slab in VASP, in PBEsol and then RPBE and then r²SCAN (69 atoms): 1,384 s on 16 vCPUs (AMD EPYC).", "a core hole of a slab in VASP, in PBEsol and then RPBE and then r²SCAN, 5 runs (69 atoms): 1,489 to 3,803 s each on 16 vCPUs (AMD EPYC)."]}